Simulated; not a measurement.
{"formula": "NiSe2Br", "space_group": "C2/m", "property": "electric field gradients and quadrupole couplings", "method": {"name": "r²SCAN+rVV10", "program": "our DFT code", "known_error": "In our tests on 74 crystals, 83 quadrupole couplings of various elements lay typically 10% from the measured ones, and within 25% four times in five, though small ones can be far off."}, "notes": ["The gradients are for atoms at rest. Vzz is the tensor's principal value of largest size. A coupling is the size of eQVzz/h, for the isotope's tabulated quadrupole moment Q (Stone, IAEA, INDC(NDS)-0833, 2021). A site's number counts its element's sites in the structure's order.", "The gradient at Ni is less sure than the known error says. In our repeats of gradients over 0.3 × 10²¹ V/m² that passed our other checks, our DFT code's and VASP's sizes differed by over a quarter at 17 of 48 sites of Ni and 12 of 44 of Ir, against 4% of all others."], "caution": "Some of these results are doubtful; see the notes after them.", "values": {"sites": {"Ni": {"Vzz_1e21_V_per_m2": -0.86, "asymmetry": 0.24, "isotope": "61Ni", "quadrupole_coupling_size_MHz": 3.36, "highest_NQR_line_MHz": 1.69}, "Se1": {"Vzz_1e21_V_per_m2": -6.03, "asymmetry": 0.17}, "Se2": {"Vzz_1e21_V_per_m2": 30.9, "asymmetry": 0.24}, "Br": {"Vzz_1e21_V_per_m2": 40.8, "asymmetry": 0.34, "Vzz_axis": "towards a neighbouring Ni", "isotope": "79Br", "quadrupole_coupling_size_MHz": 305, "highest_NQR_line_MHz": 155}}}, "structure": {"cell": {"a": 12.481, "b": 3.518, "c": 9.785, "beta": 123.22}, "sites": [["Ni", "4i", 0.2245, 0, 0.1338], ["Se", "4i", 0.1429, 0, 0.856], ["Se", "4i", 0.4077, 0, 0.8644], ["Br", "4i", 0.3315, 0, 0.4204]], "relaxed_in": "r²SCAN+rVV10", "starting_structure": "a calculated one from the Open Quantum Materials Database"}, "ground_state": {"method": "r²SCAN+rVV10", "program": "our DFT code", "energy_above_hull_meV_per_atom": 97, "magnetic_order": "none"}, "notes_on_the_results": {"notes": ["By Löwdin's projections, Br's p orbital along the axis of Vzz holds 1.58 electrons, and the two across it 1.88 each on average. These counts move charge from anions to cations, so they compare only between sites with like neighbours, and to about 0.03 electron. In our tests such counts followed large changes of a gradient, but not always those of about 10%.", "At Ni, Se1 and Se2, a coarser mesh of k-points may change the gradient by up to a quarter, or by 0.04 × 10²¹ V/m² where it is small.", "The remaining notes are on the crystal's structure and ground state.", "The crystal's relaxation began in space group P-1 with 8 atoms in the primitive cell, and ended within 0.03 Å of the higher symmetry of space group C2/m."]}, "run_times": {"this_property": ["Our DFT code, r²SCAN+rVV10 single point with electric field gradients, 2 runs (8 atoms): 33 s (2,470 k-points) and 61 s (1,080 k-points) on 16 vCPUs.", "Our DFT code, r²SCAN+rVV10 single point (8 atoms, 528 k-points): 42 s on 16 vCPUs (Intel Xeon).", "Together these used 36 vCPU-minutes."]}}